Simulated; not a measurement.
{"formula": "CoVO4", "space_group": "C2/m", "property": "Bader charges", "method": {"name": "r²SCAN+U (U = 2.3 eV on Co and 1 eV on V), with Bader's analysis of the density", "program": "our DFT code", "known_error": "In our tests on over 100 crystals, our DFT code's and VASP's mean charges of an element differed by 0.01 e in the median, and by about 0.3 e at most, in perchlorates, where our DFT code's match a calculation with all the electrons."}, "notes": ["Sites are numbered by element in the order of the structure's list, and are given only where an element's atoms differ by 0.05 e or more.", "A Bader charge is not an oxidation state: in a salt it's usually smaller, and in an alloy it also counts how the atoms share the space.", "Our own script averages the atoms' charges, and gives any maximum of the density on a bond between two like atoms of a non-metal or metalloid to those atoms.", "The remaining notes are on the crystal's structure and ground state.", "In a compound of low-spin Fe, Co or Ni without moments, the gap in r²SCAN+U can be too wide as well as too narrow."], "structure": {"cell": {"a": 11.616, "b": 3.671, "c": 6.273, "beta": 107.87}, "sites": [["Co", "4i", 0.2071, 0, 0.3221], ["V", "4i", 0.1023, 0, 0.7349], ["O", "4i", 0.0506, 0, 0.3465], ["O", "4i", 0.147, 0, 0.0087], ["O", "4i", 0.2604, 0, 0.6405], ["O", "4i", 0.3673, 0, 0.3121]], "relaxed_in": "r²SCAN+U (U = 2.3 eV on Co and 1 eV on V)", "starting_structure": "a calculated one from the Alexandria database"}, "values": {"mean_charges_e": {"Co": 1.59, "V": 2.34, "O": -0.98}, "charges_of_unlike_sites_e": {"O1": -0.98, "O2": -0.88, "O3": -1.03, "O4": -1.05}, "mean_basin_volumes_Å3": {"Co": 7.1, "V": 6.7, "O": 12.3}}, "ground_state": {"method": "r²SCAN+U", "program": "our DFT code", "energy_above_hull_meV_per_atom": 38, "magnetic_order": "none"}, "run_times": {"this_property": ["Our DFT code, r²SCAN+U single point with Bader charges (12 atoms, 288 k-points): 38 s on 4 vCPUs (AMD EPYC)."]}}